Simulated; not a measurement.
{"formula": "NH5VSe2O7", "space_group": "P2_1/m", "property": "lattice thermal conductivity", "of": {"temperature_K": 300}, "method": {"name": "harmonic phonons by finite displacements in r²SCAN+U", "program": "Our DFT code for the forces and phonopy 4.13 for the interpolation, with our own scripts for the force constants and sums", "known_error": "In our tests of r²SCAN, 11 of 136 crystals with a measured structure had an imaginary mode, and in 7 crystals whose lowest mode was at 20i to 73i cm⁻¹, VASP's lay within 9 cm⁻¹ of it."}, "notes": ["Wavevectors q are in the reciprocal axes of the conventional cell.", "The remaining notes are on the crystal's structure and ground state.", "r²SCAN+U can choose the wrong magnetic order, or give one to a crystal that really has none.", "A U can give moments to a compound with one d electron that really has none, as it does the metal SrVO₃, and VO₂, whose ions really pair."], "caution": "Some of these results are doubtful; see the notes after them.", "structure": {"cell": {"a": 4.008, "b": 10.526, "c": 7.909, "beta": 97.97}, "sites": [["N", "2e", 0.3563, 0.25, 0.9838], ["H", "2a", 0, 0, 0], ["H", "2e", 0.1894, 0.25, 0.8735], ["H", "2e", 0.2274, 0.25, 0.0869], ["H", "4f", 0.5049, 0.17, 0.9824], ["V", "2e", 0.9255, 0.25, 0.4553], ["Se", "4f", 0.207, 0.508, 0.3085], ["O", "2e", 0.5222, 0.25, 0.4635], ["O", "4f", 0.0414, 0.6244, 0.7285], ["O", "4f", 0.0728, 0.1174, 0.6319], ["O", "4f", 0.2094, 0.5517, 0.1006]], "relaxed_in": "r²SCAN+U (U = 1 eV on V)", "starting_structure": "a measured one from the Crystallography Open Database"}, "values": {"conductivity_W_per_m_K": null}, "ground_state": {"method": "r²SCAN+U", "program": "our DFT code", "energy_above_hull_meV_per_atom": 60, "magnetic_order": "antiferromagnetic"}, "notes_on_the_results": {"notes": ["No conductivity was calculated, since the Boltzmann equation needs every phonon to be real.", "There are imaginary modes at 8 of the 8 wavevectors that were calculated. The lowest calculated mode is 610i cm⁻¹ at q = (1/2, 0, 1/2). It has 69% of its kinetic energy on H and 23% on O. H moves furthest. So the crystal would distort at 0 K, unless zero-point motion prevents it. Heat can make such a structure stable, which harmonic phonons can't show."]}, "run_times": {"this_property": ["Our DFT code, r²SCAN+U single point, 237 runs (spin-polarised): from 26 s (32 atoms, 96 k-points) to 4.2 min (64 atoms, 48 k-points) on 16 vCPUs, summing to 5.4 h.", "Our DFT code, PBEsol+U single point, 2 runs (32 atoms, 36 k-points, spin-polarised): 18 to 26 s each on 4 vCPUs (AMD EPYC).", "Our DFT code, PBEsol+U search for the lowest filling of the orbitals (32 atoms, 8 k-points, spin-polarised, light settings): 11 s on 4 vCPUs (AMD EPYC).", "Our DFT code, PBEsol+U relaxation, 2 runs (32 atoms, spin-polarised): 42 s (120 k-points, 2 steps) and 88 s (36 k-points, 11 steps) on 16 vCPUs (Intel Xeon).", "Our DFT code, PBEsol+U single point with band energies, 2 runs (32 atoms, 120 k-points, spin-polarised): 24 s (bands at 33 k-points) and 2.1 min (bands at 90 k-points) on 16 vCPUs.", "Our DFT code, PBEsol+U DFPT permittivity and Born charges with their ground state (32 atoms, 48 k-points, further k-points of its own for the field's response, spin-polarised): 56 s on 16 vCPUs (AMD EPYC).", "phonopy, phonon spectrum and thermal properties from given force constants (32 atoms): 10 s on 4 vCPUs (AMD EPYC).", "phonopy, phonon density of states from given force constants (32 atoms): 4 s on 4 vCPUs (AMD EPYC).", "Together these used 87 vCPU-hours."]}}